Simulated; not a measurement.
{"formula": "Cs2InSb", "space_group": "Amm2", "property": "effective masses", "method": {"name": "r²SCAN+rVV10 without spin–orbit coupling or phonons, as the bare bands' conductivity masses, averaged over each edge's carriers at 300 K", "program": "The DFT code and BoltzTraP2 26.3.1", "known_error": "In our tests against HSE06 with spin–orbit coupling, r²SCAN's mean masses were 8% off for the electrons of 12 semiconductors and 13% off for the holes of nine, which were mostly too light."}, "notes": ["A carrier's mass is the harmonic mean over directions.", "The distance to the next band is the least at one k-point, among the states within 0.1 eV of the edge.", "Spin–orbit coupling on its heavy atoms can change the masses markedly.", "Coordinates of k are in the reciprocal axes of the conventional cell."], "caution": "The crystal's structure or ground state is in some doubt; see the notes after the results.", "values": {"electron_mass_mₑ": 0.85, "electron_masses_by_direction_mₑ": {"along a": 0.61, "along b": 0.74, "along c": 1.9}, "electron_density_of_states_mass_mₑ": 1.6, "effective_density_of_conduction_states_at_300_K_per_cm3": 5.1e+19, "conduction_bottom_at": "near k = (0, 0.54, 0)", "distance_to_the_next_conduction_band_eV": 1.04, "hole_mass_mₑ": 1.5, "hole_masses_by_direction_mₑ": {"along c": 1.1, "along b": 1.7, "along a": 1.7}, "hole_density_of_states_mass_mₑ": 2.2, "effective_density_of_valence_states_at_300_K_per_cm3": 8.3e+19, "valence_top_at": "near k = (0, 0.54, 0)", "distance_to_the_next_valence_band_eV": 0.63}, "structure": {"cell": {"a": 4.6, "b": 5.828, "c": 14.31}, "sites": [["Cs", "2a", 0, 0, 0], ["Cs", "2b", 0.5, 0, 0.3003], ["In", "2a", 0, 0, 0.7075], ["Sb", "2b", 0.5, 0, 0.5843]], "relaxed_in": "r²SCAN+rVV10", "starting_structure": "a calculated one from the Alexandria database"}, "ground_state": {"method": "r²SCAN+rVV10", "program": "dft", "energy_above_hull_meV_per_atom": 86, "magnetic_order": "none"}, "notes_on_the_results": {"notes": ["The remaining notes are on the crystal's structure and ground state.", "In r²SCAN+rVV10, a gap as narrow as this crystal's is often half the real one, or less."]}, "run_times": {"this_property": ["r²SCAN+rVV10 single point with band energies, 2 runs (4 atoms, 144 k-points): 8 s (bands at 56 k-points) and 20 s (bands at 109 k-points) on 4 vCPUs.", "r²SCAN+rVV10 single point with band energies, 4 runs (4 atoms, 144 k-points): from 9 s (bands at 249 k-points) to 14 s (bands at 320 k-points) on 16 vCPUs (Intel Xeon), summing to 45 s.", "BoltzTraP2, band interpolation and Boltzmann transport (4 atoms, 2 bands, 653 irreducible k-points): 20 s on 4 vCPUs (AMD EPYC).", "Together these used 15 vCPU-minutes."]}}